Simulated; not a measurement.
{"formula": "CaGa2Te4", "space_group": "I-4", "property": "relaxed structure and formation energy", "method": {"name": "r²SCAN+rVV10", "program": "dft"}, "notes": ["The values with spin–orbit coupling rest on a further run, with no atom moved. All the others leave it out.", "The hull is built from a list of measured and predicted phases of these elements, in the same method. Most of those were relaxed by a learned potential and then loosely by DFT, which in a few left the potential's cell as it was.", "A label such as Ga1 counts that element's sites, in the structure's order.", "The formation energy is relative to fcc Ca, α-Ga and trigonal Te.", "The gap in r²SCAN+rVV10 is typically 20 to 30% too narrow, by our tests.", "With spin–orbit coupling a gap in r²SCAN+rVV10 is usually too narrow, so it needn't be nearer the real one than the gap without."], "values": {"formation_energy_eV_per_atom": -0.75, "energy_above_hull_meV_per_atom": 75, "cohesive_energy_eV_per_atom": 3.36, "band_gap_eV": 1.83, "gap_is_direct": false, "least_direct_gap_eV": 2.04, "density_g_per_cm3": 4.99, "volume_Å3_per_atom": 32.77, "magnetic_order": "none", "formation_energy_with_spin_orbit_eV_per_atom": -0.742, "band_gap_with_spin_orbit_eV": 1.6, "least_direct_gap_with_spin_orbit_eV": 1.83, "dimensions_of_bonding": 3, "is_polar": false, "nearest_neighbours_Å": {"Ga–Te": 2.6, "Ca–Te": 3.18}, "neighbours": {"Ca": "8 Te (4 at 3.18 and 4 at 3.80 Å) [distorted CaTe₈ triangular dodecahedron]", "Ga1": "4 Te at 2.60 Å [GaTe₄ tetrahedron, angles 107 to 114°]", "Ga2": "4 Te at 2.63 Å [GaTe₄, with angles of 96 and 142°]", "Te": "2 Ga at 2.60 and 2.63 Å (107° apart) and 2 Ca at 3.18 and 3.80 Å"}, "lowest_mixture_of_other_formulas": [{"formula": "CaGa6Te10", "space_group": "C2", "share_of_atoms": 0.809, "formation_energy_eV_per_atom": -0.566, "structure_is_from": "the Materials Project"}, {"formula": "CaTe", "space_group": "Fm-3m", "share_of_atoms": 0.191, "formation_energy_eV_per_atom": -1.927, "structure_is_from": "the Materials Project"}], "energy_above_that_mixture_meV_per_atom": 75}, "structure": {"cell": {"a": 7.114, "c": 9.066}, "sites": [["Ca", "2a", 0, 0, 0], ["Ga", "2b", 0, 0, 0.5], ["Ga", "2c", 0, 0.5, 0.25], ["Te", "8g", 0.2121, 0.2216, 0.3434]], "relaxed_in": "r²SCAN+rVV10", "before_relaxation": {"source": "a calculated one from the Open Quantum Materials Database", "space_group": "I-4", "cell": {"a": 6.954, "c": 10.367}, "sites": [["Ca", "2a", 0, 0, 0], ["Ga", "2b", 0, 0, 0.5], ["Ga", "2c", 0, 0.5, 0.25], ["Te", "8g", 0.2158, 0.2265, 0.3542]]}}, "notes_on_the_results": {"notes": ["DFT reaches this structure both by itself and after a learned potential has taken the relaxation's first steps. No distortion of lower symmetry was looked for, except any that an order of spins or orbitals brings, so the crystal may be unstable against one.", "Through its 8 Te, Ca shares edges with 6 Ga, and corners with 8 Ca and 4 Ga. Through its 4 Te, Ga1 shares edges with 2 Ca, and corners with 4 Ca and 4 Ga (Ga–Te–Ga 107°). Through its 4 Te, Ga2 shares edges with 4 Ca, and corners with 4 Ga (Ga–Te–Ga 107°).", "Another structure of this formula, one built by analogy with a form of SrGa₂Te₄, in space group Cccm, lies 53 meV per atom below the crystal. That structure has a formation energy of −0.803 eV per atom and 31.1 Å³ per atom, and is listed with 14 atoms in its primitive cell. On its own mesh of k-points, that structure's gap is 0.6 eV in r²SCAN+rVV10 (a full calculation, which looks between those k-points, may find it up to 1 eV narrower, or closed).", "No moments survive from a start with parallel spins.", "The band gap is indirect, from a point near k = (0.04, 0.17, 0.1) to the zone-boundary point k = (0, 0, 1). The least direct gap lies at Γ. Here k is in the reciprocal axes of the conventional cell."], "on_the_method": {"known_error": "On compounds with a large volume per atom in our tests, it missed measured formation enthalpies by 0.06 eV per atom and volumes by 1.7% on average. Its competing phases and elements may have used any of our builds. Put on one zero, their energies agreed within 0.13 meV per atom in nine of ten, but about one magnetic run in fifty ended in another state."}}, "run_times": {"relaxation_and_ground_state": ["The learned potential PET-MAD, first guess at the structure, which DFT may not use (7 atoms): 12 s on 4 vCPUs (Intel Xeon).", "r²SCAN+rVV10 single point, 4 runs (7 atoms): from 6 s (3×3×3 k-mesh) to 14 s (192 k-points) on 4 vCPUs (Intel Xeon), summing to 48 s.", "r²SCAN+rVV10 relaxation, 3 runs (7 atoms): from 7 s (3×3×3 k-mesh, 2 steps) to 18 s (4×4×4 k-mesh, 6 steps) on 4 vCPUs (Intel Xeon), summing to 38 s.", "r²SCAN+rVV10 single point with band energies, 5 runs (7 atoms, 4×4×4 k-mesh): from 8 s (bands at 7 k-points) to 17 s (bands at 30 k-points) on 4 vCPUs (Intel Xeon), summing to 56 s.", "r²SCAN+rVV10+SOC single point with band energies, 2 runs (7 atoms, 3×3×3 k-mesh): 9 s (bands at 11 k-points) and 14 s (with a search for the band edges over many further k-points) on 16 vCPUs (AMD EPYC).", "Together these used 16 vCPU-minutes."]}}